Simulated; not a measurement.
{"reaction": "GeH3Me → GeH2Me + H", "what": "Loss of H from methylgermane as a radical, in the gas", "ligands": {"Me": "methyl"}, "about": "Each species is calculated as one uncharged molecule in vacuum, in its lowest form found, whatever its form in a real solid, liquid or vapour. Molecules are chosen to fill series, and some have never been made.", "series": ["Loss of H from MH3Me as a radical, in the gas", "Loss of X from GeMeX3 as a radical, in the gas", "Loss of H from GeH3Z as a radical, in the gas", "Loss of H from GeHₙMe₄₋ₙ as a radical, in the gas"], "method": {"program": "The DFT code, in Gaussian basis sets, with all electrons and scalar relativity (X2C).", "structures": "Shapes, conformers and spins were searched with the learned potential OrbMol-v2. The lowest few of each spin were then relaxed in PBE0-D3(BJ), which also gave the harmonic vibrations. That used x2c-TZVPPall on C and H, and the energies' basis on other atoms.", "energies": "Single points on those structures, each with a search for lower electronic states, in x2c-TZVPPall (quadruple zeta from K on) with added diffuse functions, and with no counterpoise correction. Open shells are unrestricted, and so is a singlet where that lowers it. Each species has the spin that is lowest in ωB97M-V, which is the main method. ωB97M(2) is a double hybrid.", "CCSD(T)": "On restricted Hartree–Fock orbitals, in x2c-TZVPPall, plus MP2's change on going to x2c-QZVPPall with added diffuse functions. Hf to Hg instead have cc-pwCVTZ-PP and cc-pwCVQZ-PP, with core potentials. The valence is correlated, with any shells just under it, and the rest is frozen. It isn't extrapolated to a complete basis.", "thermal_terms": "An ideal gas at 1 bar, of rigid rotors with PBE0-D3(BJ)'s unscaled harmonic vibrations. The entropy of modes under about 100 cm⁻¹ is damped by Grimme's formula. Only one conformer counts, so entropies and free energies of floppy molecules are rough. All the methods share these terms, and the spin–orbit shift.", "charges_and_bond_orders": "Intrinsic charges and spin populations come from the DFT code's own form of intrinsic atomic orbitals, and bond orders are Wiberg–Mayer indices in similar orbitals.", "spin_orbit_coupling": "Only degenerate radicals' first-order lowering is counted, from their PBE0 orbitals, or for a free atom from the DFT code's built-in PBE atom."}, "check_against_measurements": "On 36 measured main-group bond enthalpies (nearly all to H, halogens or alkyls, and none of them to Ga or In), ωB97M-V is off by a mean of 10 kJ/mol (3.1%), and passes the marks that were set beforehand. Its changes between like molecules are 18% off, and 40 of the 40 clear ones have the right sign. The other methods' mean errors are PBE0-D3(BJ) 4.7% on 39, r²SCAN-D4 5.4% on 39, ωB97M(2) 3.3%, CCSD(T) 3.3% on 38. Cases that the two ωB97M functionals were probably fitted to don't count for those.", "check_of_the_search": "Of 139 random reactions that were searched again, with 2.5 times the effort and other random starts, 0 of 263 species and 2 of 32 saddles came out over 4 kJ/mol lower. The largest fall in a barrier was 41 kJ/mol (13%). The reaction enthalpies moved by a mean of 0.1 kJ/mol (0.04%). That leaves out 1 whose repeat hadn't ended.", "products_less_reactants": {"enthalpy_at_298_K_kJ_per_mol": {"ωB97M-V": 352.2, "PBE0-D3(BJ)": 342.2, "r²SCAN-D4": 344.1, "ωB97M(2)": 357.5, "CCSD(T)": 358.3}, "agreement": "The 5 values agree on its sign. They span 16 kJ/mol, or 5% of ωB97M-V's.", "its_parts_kJ_per_mol": {"ωB97M-V electronic energy": 370.9, "spin–orbit shift": 0.0, "PBE0-D3(BJ) zero-point energy": -24.6, "heating to 298 K": 5.9}, "PBE0-D3(BJ)_entropy_at_298_K_J_per_mol_K": 127, "ωB97M-V_Gibbs_energy_at_1_bar_kJ_per_mol": {"298 K": 314, "500 K": 288, "700 K": 261}, "D3(BJ)_dispersion's_part_of_PBE0's_value_kJ_per_mol": 1.1}, "the_broken_bond_in_PBE0-D3(BJ)": {"ligand": "H", "distances_Å": {"Ge–H": 1.53}, "bond_order": 0.96, "relaxed_force_constant_N_per_m": 266, "ligand's_intrinsic_charge_e": -0.1, "ligand's_Bader_charge_e": -0.36, "electronic_energy_to_part_the_unrelaxed_fragments_kJ_per_mol": 361, "their_relaxation_afterwards_kJ_per_mol": {"the rest": 0, "the ligand": 0}}, "ceilings_on_the_rate": {"method": "A rough ceiling, as no path was searched: the equilibrium constant, times the rate at which the two products would rejoin if every collision of hard spheres 5 Å across did so, and at most kT/h. A barrier to rejoining, a change of spin or the need to line up makes the real rate lower, perhaps by powers of ten. It's the forward rate alone, in the high-pressure limit, so a small molecule at a reactor's pressure can be far slower, and a surface far faster. The rates aren't checked against measurements, and an error of 10 kJ/mol changes one 8-fold at 300 °C. The methods share their entropies, whose error can be tenfold too, and isn't in the spread.", "200 °C": {"log10_of_the_rate_per_s": {"ωB97M-V": -21.6, "PBE0-D3(BJ)": -20.5, "r²SCAN-D4": -20.7, "ωB97M(2)": -22.2, "CCSD(T)": -22.2}, "spread_across_methods_in_powers_of_ten": 1.8, "in_ωB97M-V": {"set_by": "the products' parting", "ΔH_kJ_per_mol": 355, "log10_of_the_prefactor_of_exp(−ΔH/RT)_per_s": 17.6}}, "300 °C": {"log10_of_the_rate_per_s": {"ωB97M-V": -14.8, "PBE0-D3(BJ)": -13.9, "r²SCAN-D4": -14.0, "ωB97M(2)": -15.3, "CCSD(T)": -15.3}, "spread_across_methods_in_powers_of_ten": 1.5, "in_ωB97M-V": {"set_by": "the products' parting", "ΔH_kJ_per_mol": 356, "log10_of_the_prefactor_of_exp(−ΔH/RT)_per_s": 17.6}}, "400 °C": {"log10_of_the_rate_per_s": {"ωB97M-V": -10.0, "PBE0-D3(BJ)": -9.2, "r²SCAN-D4": -9.4, "ωB97M(2)": -10.4, "CCSD(T)": -10.5}, "spread_across_methods_in_powers_of_ten": 1.2, "in_ωB97M-V": {"set_by": "the products' parting", "ΔH_kJ_per_mol": 356, "log10_of_the_prefactor_of_exp(−ΔH/RT)_per_s": 17.7}}}, "species": [{"species": "GeH3Me", "name": "methylgermane", "formula": "CH6Ge", "spin": "singlet", "starts_relaxed": {"by the learned potential": 16, "by DFT, until clearly higher": 3}, "in_PBE0-D3(BJ)": {"bonds_to_the_centre": [{"ligand": "H", "count": 3, "distances_Å": {"Ge–H": 1.53}, "bond_order": 0.96, "relaxed_force_constant_N_per_m": 266, "ligand's_intrinsic_charge_e": -0.1}, {"ligand": "Me", "count": 1, "distances_Å": {"Ge–C": 1.946}, "bond_order": 0.96, "relaxed_force_constant_N_per_m": 263, "ligand's_intrinsic_charge_e": -0.22}], "angles_degrees": {"C–Ge–H": [110], "H–Ge–H": [108]}, "centre's_charge_e": {"intrinsic": 0.51, "Bader": 1.43}, "dipole_moment_D": 0.72, "highest_filled_level_eV": -8.91, "orbital_gap_eV": 8.7, "zero_point_energy_kJ_per_mol": 156.2, "entropy_at_298_K_J_per_mol_K": 269, "strongest_harmonic_infrared_bands_[cm⁻¹,km/mol]": [[495, 26], [608, 21], [848, 277], [2141, 373], [3159, 12]], "atoms_Å": "Ge 0.000 0.000 0.000; H -1.310 -0.688 -0.392; H 0.526 -0.652 1.280; H 1.021 -0.229 -1.116; C -0.288 1.905 0.275; H -1.018 2.064 1.069; H 0.646 2.390 0.556; H -0.660 2.365 -0.640"}}, {"species": "GeH2Me", "name": "dihydrido(methyl)germanium", "formula": "CH5Ge", "spin": "doublet", "⟨S²⟩_in_ωB97M-V": 0.751, "starts_relaxed": {"by the learned potential": 24, "by DFT, until clearly higher": 3}, "in_PBE0-D3(BJ)": {"bonds_to_the_centre": [{"ligand": "H", "count": 2, "distances_Å": {"Ge–H": 1.538}, "bond_order": 0.96, "relaxed_force_constant_N_per_m": 252, "ligand's_intrinsic_charge_e": -0.09}, {"ligand": "Me", "count": 1, "distances_Å": {"Ge–C": 1.953}, "bond_order": 0.98, "relaxed_force_constant_N_per_m": 247, "ligand's_intrinsic_charge_e": -0.21}], "angles_degrees": {"C–Ge–H": [111], "H–Ge–H": [110]}, "centre's_charge_e": {"intrinsic": 0.38, "Bader": 1.02}, "centre's_intrinsic_spin_population": 0.93, "dipole_moment_D": 0.86, "highest_filled_level_eV": -5.85, "orbital_gap_eV": 3.44, "zero_point_energy_kJ_per_mol": 131.7, "entropy_at_298_K_J_per_mol_K": 282, "strongest_harmonic_infrared_bands_[cm⁻¹,km/mol]": [[536, 20], [812, 44], [860, 102], [2072, 102], [2102, 180]], "atoms_Å": "Ge 0.000 0.000 0.000; H 0.436 0.743 1.274; H 1.147 -0.902 -0.488; C -0.566 1.247 -1.393; H 0.269 1.898 -1.661; H -0.886 0.700 -2.279; H -1.391 1.861 -1.035"}}, {"species": "H", "name": "hydrogen atom", "formula": "H", "smiles": "[H]", "spin": "doublet", "⟨S²⟩_in_ωB97M-V": 0.75}], "run_times": ["search over shapes, conformers and spins, with the learned potential OrbMol-v2, 2 runs (7 to 8 atoms): 23 to 27 s each on 4 vCPUs (AMD EPYC).", "PBE0-D3(BJ) relaxations and vibrations, in the DFT code, 3 runs (1 to 8 atoms): 4 to 256 s each on 4 vCPUs (AMD EPYC, Intel Xeon).", "single points in four functionals, with PBE0's charges and bond orders, in the DFT code, 3 runs (1 to 8 atoms): 7 to 55 s each on 4 vCPUs (AMD EPYC, Intel Xeon).", "CCSD(T) in a triple-zeta basis, and MP2 in a quadruple-zeta one, in the DFT code, 2 runs (7 to 8 atoms): 15 to 23 s each on 8 vCPUs (AMD EPYC).", "CCSD(T) in a triple-zeta basis, and MP2 in a quadruple-zeta one, in the DFT code (1 atoms): 2 s on 4 vCPUs (AMD EPYC).", "PBE0-D3(BJ) single points of the two unrelaxed fragments, in the DFT code (7 atoms): 7 s on 4 vCPUs (AMD EPYC)."]}